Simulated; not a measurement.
{"material": "amorphous Zn₀.₉Y₀.₁O₀.₆₄N₀.₂₇ on GaN", "family": "amorphous insulators on GaN and silicon carbide", "design": {"channel": "GaN", "host": "Zn", "guest": "Y", "share": 0.1, "nitrogen": 0.3}, "what": "one periodic stack of amorphous Zn₀.₉Y₀.₁O₀.₆₄N₀.₂₇ and GaN(0001), with two interfaces", "formula": "Ga120Y8Zn71H18N144O56", "method": "Quenched from the melt with the learned potential PET-MAD, and partly relaxed in r²SCAN with the channel's inner planes held. The barriers use this stack's line-up, HSE06 edges for the channel, and dielectric-dependent PBE0 edges for the vibrating glass. The channel is two mirrored halves, whose backs are capped with hydrogen and face each other across a gap.", "check_against_measurements": {"summary": "Barriers for holes were compared with 18 photoemission values from three groups, mostly of simple oxides on GaN. A change of insulator within one group's values was 0.63 eV off, against 1.03 eV for predicting no change, but among the metal oxides alone it was hardly better than predicting no change. Barriers for electrons failed the same check (1.6 eV off, no better than no change), and oxynitrides, the interface's own dipole and the other properties are unchecked.", "properties": {"barrier for holes": {"bar": "missed, with an error in a change of 0.63 eV, where 0.5 was allowed and predicting no change gives 1.03", "least_change_taken_as_resolved": "0.65 eV"}}, "failed": {"barrier for electrons": "an error in a change of 1.63 eV, against a bar of 0.50 and 1.60 for predicting no change"}}, "known_limit": "Against 12 measured cases on GaN and SiC, ten of this method's conduction edges were within about 0.8 eV, as often high as low. MgO's was about 3 eV too low, and that of an oxide of Al and Ti 1.5 eV too high. So a change in the barrier for electrons between insulators was no better than predicting none.", "caveats": ["By our own rule, a cell is partly crystallised if its cations' strongest Bragg peak is over half a perfect crystal's. Glassy ones have 0.15 to 0.4 of it, and some lie between.", "The hybrid's gaps of these glasses can miss those of real films by about 2 eV either way. Silica's is 9.9 eV against a measured 8.9 (Afanas'ev and Stesmans, 2000), and MgO's barriers on GaN are 2.3 eV for holes and 0.1 for electrons, against a measured 1.2 and 2.8 (Supardan and colleagues, 2019)."], "against_photoemission": "This very pair wasn't compared. In the check's ZnO on GaN, the barrier for holes is 0.71 eV below one group's measured value. Nitrogen moves the valence edge, and this design may miss by another amount.", "quench_ps": 14.4, "partly_crystallised": false, "strongest_bragg_peak_of_the_cations": 0.227, "barriers_ev": {"electrons": -0.707, "holes": -0.199}, "r2scan_gap_at_one_k_point_ev": 1.358, "largest_force_left_ev_angstrom": 0.074, "structure_from_learned_potential": {"lattice_angstrom": [[9.567, 5.524, 0.0], [-9.567, 5.524, 0.0], [0.0, 0.0, 50.466]], "sites_fractional": [["Ga", 0.0018, 0.5015, 0.5545], ["Ga", 0.1647, 0.8334, 0.5567], ["Ga", 0.9977, 0.9982, 0.555], ["Ga", 0.1655, 0.3324, 0.5542], ["Ga", 0.3343, 0.6677, 0.5545], ["Ga", 0.3366, 0.1692, 0.5531], ["Ga", 0.5052, 0.5051, 0.5531], ["Ga", 0.6712, 0.8362, 0.557], ["Ga", 0.4985, 0.001, 0.5585], ["Ga", 0.6675, 0.3347, 0.5572], ["Ga", 0.835, 0.67, 0.556], ["Ga", 0.836, 0.1713, 0.5598], ["N", 0.1682, 0.6695, 0.5431], ["N", 0.3325, 0.9986, 0.5435], ["N", 0.1667, 0.1663, 0.5427], ["N", 0.3335, 0.5, 0.5427], ["N", 0.5016, 0.8358, 0.5436], ["N", 0.5045, 0.3364, 0.5426], ["N", 0.6712, 0.6713, 0.5424], ["N", 0.8344, 0.0057, 0.5436], ["N", 0.6671, 0.168, 0.5451], ["N", 0.8326, 0.5007, 0.5438], ["N", 0.0008, 0.8333, 0.5429], ["N", 0.9995, 0.3335, 0.5432], ["Ga", 0.1669, 0.6674, 0.5044], ["Ga", 0.3337, 0.9988, 0.5047], ["Ga", 0.1662, 0.1662, 0.504], ["Ga", 0.3331, 0.5001, 0.504], ["Ga", 0.5011, 0.8346, 0.505], ["Ga", 0.5016, 0.3337, 0.504], ["Ga", 0.6682, 0.6685, 0.5041], ["Ga", 0.833, 0.0013, 0.5051], ["Ga", 0.667, 0.1665, 0.5058], ["Ga", 0.8325, 0.4998, 0.5048], ["Ga", 0.0003, 0.8332, 0.5044], ["Ga", 0.9986, 0.3321, 0.5046], ["N", 0.0, 0.5, 0.4918], ["N", 0.1667, 0.8333, 0.4918], ["N", 0.0, 0.0, 0.4918], ["N", 0.1667, 0.3333, 0.4918], ["N", 0.3333, 0.6667, 0.4918], ["N", 0.3333, 0.1667, 0.4918], ["N", 0.5, 0.5, 0.4918], ["N", 0.6667, 0.8333, 0.4918], ["N", 0.5, 0.0, 0.4918], ["N", 0.6667, 0.3333, 0.4918], ["N", 0.8333, 0.6667, 0.4918], ["N", 0.8333, 0.1667, 0.4918], ["Ga", 0.0, 0.5, 0.453], ["Ga", 0.1667, 0.8333, 0.453], ["Ga", 0.0, 0.0, 0.453], ["Ga", 0.1667, 0.3333, 0.453], ["Ga", 0.3333, 0.6667, 0.453], ["Ga", 0.3333, 0.1667, 0.453], ["Ga", 0.5, 0.5, 0.453], ["Ga", 0.6667, 0.8333, 0.453], ["Ga", 0.5, 0.0, 0.453], ["Ga", 0.6667, 0.3333, 0.453], ["Ga", 0.8333, 0.6667, 0.453], ["Ga", 0.8333, 0.1667, 0.453], ["N", 0.1667, 0.6667, 0.4404], ["N", 0.3333, 1.0, 0.4404], ["N", 0.1667, 0.1667, 0.4404], ["N", 0.3333, 0.5, 0.4404], ["N", 0.5, 0.8333, 0.4404], ["N", 0.5, 0.3333, 0.4404], ["N", 0.6667, 0.6667, 0.4404], ["N", 0.8333, 1.0, 0.4404], ["N", 0.6667, 0.1667, 0.4404], ["N", 0.8333, 0.5, 0.4404], ["N", 0.0, 0.8333, 0.4404], ["N", 1.0, 0.3333, 0.4404], ["Ga", 0.1667, 0.6667, 0.4016], ["Ga", 0.3333, 1.0, 0.4016], ["Ga", 0.1667, 0.1667, 0.4016], ["Ga", 0.3333, 0.5, 0.4016], ["Ga", 0.5, 0.8333, 0.4016], ["Ga", 0.5, 0.3333, 0.4016], ["Ga", 0.6667, 0.6667, 0.4016], ["Ga", 0.8333, 1.0, 0.4016], ["Ga", 0.6667, 0.1667, 0.4016], ["Ga", 0.8333, 0.5, 0.4016], ["Ga", 0.0, 0.8333, 0.4016], ["Ga", 1.0, 0.3333, 0.4016], ["N", 0.0, 0.5, 0.3889], ["N", 0.1667, 0.8333, 0.3889], ["N", 0.0, 0.0, 0.3889], ["N", 0.1667, 0.3333, 0.3889], ["N", 0.3333, 0.6667, 0.3889], ["N", 0.3333, 0.1667, 0.3889], ["N", 0.5, 0.5, 0.3889], ["N", 0.6667, 0.8333, 0.3889], ["N", 0.5, 0.0, 0.3889], ["N", 0.6667, 0.3333, 0.3889], ["N", 0.8333, 0.6667, 0.3889], ["N", 0.8333, 0.1667, 0.3889], ["Ga", 0.0, 0.5, 0.3501], ["Ga", 0.1667, 0.8333, 0.3501], ["Ga", 0.0, 0.0, 0.3501], ["Ga", 0.1667, 0.3333, 0.3501], ["Ga", 0.3333, 0.6667, 0.3501], ["Ga", 0.3333, 0.1667, 0.3501], ["Ga", 0.5, 0.5, 0.3501], ["Ga", 0.6667, 0.8333, 0.3501], ["Ga", 0.5, 0.0, 0.3501], ["Ga", 0.6667, 0.3333, 0.3501], ["Ga", 0.8333, 0.6667, 0.3501], ["Ga", 0.8333, 0.1667, 0.3501], ["N", 0.1667, 0.6667, 0.3374], ["N", 0.3333, 1.0, 0.3374], ["N", 0.1667, 0.1667, 0.3374], ["N", 0.3333, 0.5, 0.3374], ["N", 0.5, 0.8333, 0.3374], ["N", 0.5, 0.3333, 0.3374], ["N", 0.6667, 0.6667, 0.3374], ["N", 0.8333, 1.0, 0.3374], ["N", 0.6667, 0.1667, 0.3374], ["N", 0.8333, 0.5, 0.3374], ["N", 0.0, 0.8333, 0.3374], ["N", 1.0, 0.3333, 0.3374], ["H", 0.3333, 1.0, 0.3172], ["H", 0.1667, 0.1667, 0.3172], ["H", 0.3333, 0.5, 0.3172], ["H", 0.5, 0.8333, 0.3172], ["H", 0.6667, 0.6667, 0.3172], ["H", 0.6667, 0.1667, 0.3172], ["H", 0.8333, 0.5, 0.3172], ["H", 0.0, 0.8333, 0.3172], ["H", 1.0, 0.3333, 0.3172], ["Ga", 0.0039, 0.5017, 0.9967], ["Ga", 0.1659, 0.8317, 0.9987], ["Ga", 0.9953, 0.0001, 0.0005], ["Ga", 0.1672, 0.3296, 0.9976], ["Ga", 0.3313, 0.6634, 0.0001], ["Ga", 0.3314, 0.1669, 0.9988], ["Ga", 0.4995, 0.4972, 0.0036], ["Ga", 0.6632, 0.831, 0.9998], ["Ga", 0.5009, 0.9964, 0.9983], ["Ga", 0.6649, 0.3334, 0.0017], ["Ga", 0.8335, 0.6663, 0.0076], ["Ga", 0.8323, 0.1682, 0.0001], ["N", 0.1651, 0.6663, 0.0119], ["N", 0.3322, 0.9976, 0.0118], ["N", 0.1638, 0.1641, 0.0127], ["N", 0.3304, 0.497, 0.013], ["N", 0.4981, 0.8299, 0.0126], ["N", 0.498, 0.3294, 0.0141], ["N", 0.6681, 0.669, 0.0139], ["N", 0.8277, 0.9988, 0.0126], ["N", 0.6651, 0.1655, 0.0126], ["N", 0.8369, 0.5003, 0.0128], ["N", 0.0013, 0.8342, 0.0125], ["N", 0.0009, 0.3347, 0.0115], ["Ga", 0.1662, 0.6664, 0.0509], ["Ga", 0.3338, 0.0002, 0.0507], ["Ga", 0.1673, 0.1676, 0.0511], ["Ga", 0.3313, 0.4991, 0.0515], ["Ga", 0.4994, 0.8332, 0.0513], ["Ga", 0.499, 0.3315, 0.0522], ["Ga", 0.6655, 0.6676, 0.0529], ["Ga", 0.8325, 0.0002, 0.0514], ["Ga", 0.6662, 0.1654, 0.0513], ["Ga", 0.8346, 0.498, 0.0522], ["Ga", 0.0029, 0.8359, 0.0522], ["Ga", 0.001, 0.3339, 0.0506], ["N", 0.0, 0.5, 0.0641], ["N", 0.1667, 0.8333, 0.0641], ["N", 0.0, 0.0, 0.0641], ["N", 0.1667, 0.3333, 0.0641], ["N", 0.3333, 0.6667, 0.0641], ["N", 0.3333, 0.1667, 0.0641], ["N", 0.5, 0.5, 0.0641], ["N", 0.6667, 0.8333, 0.0641], ["N", 0.5, 0.0, 0.0641], ["N", 0.6667, 0.3333, 0.0641], ["N", 0.8333, 0.6667, 0.0641], ["N", 0.8333, 0.1667, 0.0641], ["Ga", 0.0, 0.5, 0.1029], ["Ga", 0.1667, 0.8333, 0.1029], ["Ga", 0.0, 0.0, 0.1029], ["Ga", 0.1667, 0.3333, 0.1029], ["Ga", 0.3333, 0.6667, 0.1029], ["Ga", 0.3333, 0.1667, 0.1029], ["Ga", 0.5, 0.5, 0.1029], ["Ga", 0.6667, 0.8333, 0.1029], ["Ga", 0.5, 0.0, 0.1029], ["Ga", 0.6667, 0.3333, 0.1029], ["Ga", 0.8333, 0.6667, 0.1029], ["Ga", 0.8333, 0.1667, 0.1029], ["N", 0.1667, 0.6667, 0.1156], ["N", 0.3333, 1.0, 0.1156], ["N", 0.1667, 0.1667, 0.1156], ["N", 0.3333, 0.5, 0.1156], ["N", 0.5, 0.8333, 0.1156], ["N", 0.5, 0.3333, 0.1156], ["N", 0.6667, 0.6667, 0.1156], ["N", 0.8333, 1.0, 0.1156], ["N", 0.6667, 0.1667, 0.1156], ["N", 0.8333, 0.5, 0.1156], ["N", 0.0, 0.8333, 0.1156], ["N", 1.0, 0.3333, 0.1156], ["Ga", 0.1667, 0.6667, 0.1544], ["Ga", 0.3333, 1.0, 0.1544], ["Ga", 0.1667, 0.1667, 0.1544], ["Ga", 0.3333, 0.5, 0.1544], ["Ga", 0.5, 0.8333, 0.1544], ["Ga", 0.5, 0.3333, 0.1544], ["Ga", 0.6667, 0.6667, 0.1544], ["Ga", 0.8333, 1.0, 0.1544], ["Ga", 0.6667, 0.1667, 0.1544], ["Ga", 0.8333, 0.5, 0.1544], ["Ga", 0.0, 0.8333, 0.1544], ["Ga", 1.0, 0.3333, 0.1544], ["N", 0.0, 0.5, 0.1671], ["N", 0.1667, 0.8333, 0.1671], ["N", 0.0, 0.0, 0.1671], ["N", 0.1667, 0.3333, 0.1671], ["N", 0.3333, 0.6667, 0.1671], ["N", 0.3333, 0.1667, 0.1671], ["N", 0.5, 0.5, 0.1671], ["N", 0.6667, 0.8333, 0.1671], ["N", 0.5, 0.0, 0.1671], ["N", 0.6667, 0.3333, 0.1671], ["N", 0.8333, 0.6667, 0.1671], ["N", 0.8333, 0.1667, 0.1671], ["Ga", 0.0, 0.5, 0.2059], ["Ga", 0.1667, 0.8333, 0.2059], ["Ga", 0.0, 0.0, 0.2059], ["Ga", 0.1667, 0.3333, 0.2059], ["Ga", 0.3333, 0.6667, 0.2059], ["Ga", 0.3333, 0.1667, 0.2059], ["Ga", 0.5, 0.5, 0.2059], ["Ga", 0.6667, 0.8333, 0.2059], ["Ga", 0.5, 0.0, 0.2059], ["Ga", 0.6667, 0.3333, 0.2059], ["Ga", 0.8333, 0.6667, 0.2059], ["Ga", 0.8333, 0.1667, 0.2059], ["N", 0.1667, 0.6667, 0.2185], ["N", 0.3333, 1.0, 0.2185], ["N", 0.1667, 0.1667, 0.2185], ["N", 0.3333, 0.5, 0.2185], ["N", 0.5, 0.8333, 0.2185], ["N", 0.5, 0.3333, 0.2185], ["N", 0.6667, 0.6667, 0.2185], ["N", 0.8333, 1.0, 0.2185], ["N", 0.6667, 0.1667, 0.2185], ["N", 0.8333, 0.5, 0.2185], ["N", 0.0, 0.8333, 0.2185], ["N", 1.0, 0.3333, 0.2185], ["H", 0.3333, 1.0, 0.2388], ["H", 0.1667, 0.1667, 0.2388], ["H", 0.3333, 0.5, 0.2388], ["H", 0.5, 0.8333, 0.2388], ["H", 0.6667, 0.6667, 0.2388], ["H", 0.6667, 0.1667, 0.2388], ["H", 0.8333, 0.5, 0.2388], ["H", 0.0, 0.8333, 0.2388], ["H", 1.0, 0.3333, 0.2388], ["O", 0.197, 0.7653, 0.7103], ["O", 0.9271, 0.5716, 0.6962], ["O", 0.5112, 0.5105, 0.5899], ["Zn", 0.8092, 0.5648, 0.6661], ["N", 0.0838, 0.0193, 0.9158], ["O", 0.7541, 0.3597, 0.8122], ["O", 0.775, 0.1872, 0.7562], ["Zn", 0.3372, 0.491, 0.6049], ["Zn", 0.3709, 0.8544, 0.886], ["Zn", 0.1803, 0.9612, 0.7491], ["Zn", 0.7501, 0.0193, 0.7748], ["O", 0.157, 0.8268, 0.5942], ["O", 0.7863, 0.9098, 0.6952], ["Zn", 0.1639, 0.6181, 0.7354], ["Zn", 0.5751, 0.1706, 0.8868], ["Zn", 0.6608, 0.1701, 0.9481], ["O", 0.9562, 0.111, 0.7866], ["O", 0.2735, 0.1728, 0.8696], ["Zn", 0.1671, 0.1574, 0.6033], ["Zn", 0.6667, 0.1593, 0.6113], ["O", 0.3187, 0.7203, 0.7609], ["Zn", 0.6748, 0.9452, 0.8781], ["Zn", 0.1341, 0.6871, 0.856], ["Zn", 0.9936, 0.9579, 0.7935], ["Zn", 0.0151, 0.7725, 0.7079], ["Zn", 0.6974, 0.8104, 0.6597], ["O", 0.831, 0.1715, 0.9622], ["Zn", 0.3429, 0.4915, 0.9498], ["Zn", 0.3675, 0.963, 0.7157], ["Zn", 0.52, 0.4004, 0.7414], ["O", 0.6936, 0.6371, 0.6472], ["Zn", 0.6064, 0.6446, 0.8574], ["N", 0.8265, 0.6649, 0.9331], ["O", 0.1689, 0.3275, 0.5918], ["Zn", 0.1327, 0.2601, 0.8058], ["O", 0.3661, 0.3722, 0.7232], ["O", 0.4725, 0.628, 0.8027], ["Zn", 0.0049, 0.2619, 0.6958], ["Zn", 0.7365, 0.4356, 0.7789], ["Zn", 0.2254, 0.2345, 0.6538], ["O", 0.3813, 0.0517, 0.8209], ["Zn", 0.415, 0.5963, 0.8949], ["Zn", 0.5349, 0.4529, 0.659], ["Zn", 0.5102, 0.8177, 0.746], ["Zn", 0.576, 0.8189, 0.8186], ["Zn", 0.9594, 0.7259, 0.7704], ["Zn", 0.9892, 0.8558, 0.939], ["O", 0.6516, 0.34, 0.7434], ["Zn", 0.4668, 0.9254, 0.6453], ["Zn", 0.2937, 0.5528, 0.84], ["N", 0.3631, 0.0975, 0.6918], ["Zn", 0.8109, 0.9946, 0.9475], ["N", 0.3322, 0.1694, 0.9612], ["Zn", 0.0117, 0.3408, 0.9506], ["O", 0.0189, 0.9893, 0.8342], ["Zn", 0.7028, 0.0312, 0.7006], ["O", 0.5361, 0.0062, 0.8691], ["O", 0.1991, 0.0562, 0.6336], ["N", 0.3793, 0.043, 0.7581], ["Zn", 0.345, 0.0095, 0.9543], ["O", 0.6562, 0.8178, 0.9621], ["O", 0.9424, 0.5435, 0.7709], ["Zn", 0.8249, 0.8689, 0.7315], ["Zn", 0.1722, 0.9733, 0.8892], ["N", 0.3753, 0.3989, 0.6381], ["Zn", 0.7699, 0.4628, 0.8484], ["O", 0.6651, 0.3446, 0.5961], ["Zn", 0.234, 0.97, 0.6664], ["O", 0.838, 0.6712, 0.593], ["Zn", 0.4392, 0.7685, 0.6916], ["Y", 0.9922, 0.8352, 0.6243], ["Y", 0.117, 0.635, 0.6694], ["O", 0.0016, 0.9938, 0.5916], ["N", 0.6839, 0.8406, 0.7572], ["Zn", 0.9713, 0.994, 0.6759], ["O", 0.9605, 0.492, 0.8536], ["O", 0.502, 0.7677, 0.6539], ["O", 0.2648, 0.8253, 0.6474], ["Zn", 0.4438, 0.4399, 0.8011], ["O", 0.5959, 0.4969, 0.7756], ["N", 0.3944, 0.7368, 0.9111], ["O", 0.5175, 0.5053, 0.968], ["Zn", 0.579, 0.1382, 0.7519], ["O", 0.1223, 0.4074, 0.7846], ["Zn", 0.2326, 0.0887, 0.834], ["O", 0.3285, 0.6564, 0.9631], ["O", 0.6785, 0.3527, 0.9653], ["Zn", 0.0154, 0.3528, 0.61], ["O", 0.0305, 0.8475, 0.6717], ["Zn", 0.2012, 0.3042, 0.8707], ["O", 0.8124, 0.1643, 0.8457], ["Zn", 0.4912, 0.3442, 0.6073], ["N", 0.6976, 0.847, 0.8475], ["Zn", 0.8168, 0.6523, 0.8965], ["Zn", 0.6713, 0.6722, 0.6084], ["Zn", 0.1725, 0.666, 0.6096], ["N", 0.2221, 0.663, 0.8224], ["O", 0.9503, 0.6106, 0.6387], ["O", 0.0535, 0.2885, 0.8936], ["N", 0.8461, 0.1855, 0.5982], ["N", 0.3066, 0.2563, 0.8078], ["O", 0.3331, 0.6585, 0.5923], ["O", 0.5884, 0.2939, 0.8574], ["O", 0.1186, 0.3528, 0.8385], ["Zn", 0.8439, 0.5157, 0.9489], ["O", 0.8189, 0.2236, 0.6948], ["Zn", 0.9611, 0.3228, 0.8649], ["Zn", 0.6696, 0.6977, 0.7798], ["O", 0.3443, 0.1793, 0.5899], ["Zn", 0.8449, 0.5069, 0.6073], ["Zn", 0.4458, 0.3423, 0.8571], ["Zn", 0.3224, 0.0045, 0.6078], ["Y", 0.3185, 0.8706, 0.7954], ["Zn", 0.2903, 0.5874, 0.7883], ["O", 0.1533, 0.511, 0.6366], ["Zn", 0.3537, 0.1501, 0.7853], ["Zn", 0.3387, 0.5514, 0.6524], ["N", 0.176, 0.8019, 0.887], ["Zn", 0.8728, 0.0372, 0.8375], ["N", 0.5055, 0.9918, 0.9603], ["N", 0.4876, 0.9971, 0.597], ["O", 0.007, 0.508, 0.5911], ["Zn", 0.9751, 0.0956, 0.9033], ["O", 0.5661, 0.9645, 0.7997], ["Zn", 0.1596, 0.1527, 0.946], ["Zn", 0.2473, 0.4417, 0.7163], ["N", 0.0062, 0.5086, 0.9582], ["N", 0.5192, 0.9223, 0.7144], ["Zn", 0.5428, 0.2, 0.6747], ["Y", 0.6111, 0.1404, 0.8292], ["N", 0.6747, 0.834, 0.5944], ["N", 0.0654, 0.41, 0.727], ["O", 0.9685, 0.9855, 0.9645], ["N", 0.7746, 0.6289, 0.8612], ["O", 0.8721, 0.9377, 0.6412], ["Y", 0.8414, 0.387, 0.7211], ["O", 0.1606, 0.8332, 0.9605], ["O", 0.4813, 0.5118, 0.9202], ["Y", 0.185, 0.6851, 0.9344], ["O", 0.6404, 0.3991, 0.6795], ["Y", 0.5059, 0.3413, 0.9397], ["O", 0.6219, 0.2582, 0.918], ["Zn", 0.8325, 0.0086, 0.6084], ["Zn", 0.867, 0.7866, 0.8378], ["Zn", 0.2774, 0.1982, 0.7036], ["O", 0.5971, 0.1157, 0.6485], ["Zn", 0.509, 0.835, 0.6014], ["O", 0.777, 0.0075, 0.91], ["Y", 0.9964, 0.4642, 0.8104], ["N", 0.1701, 0.3248, 0.9595], ["N", 0.4074, 0.5014, 0.8616], ["Zn", 0.9886, 0.2806, 0.7583], ["N", 0.1139, 0.1846, 0.6851], ["O", 0.1331, 0.8959, 0.7882], ["Zn", 0.4961, 0.828, 0.9437], ["N", 0.987, 0.8517, 0.7393], ["O", 0.8448, 0.7553, 0.7989], ["Zn", 0.6512, 0.6565, 0.944], ["O", 0.2907, 0.5804, 0.6881]]}, "structure_after_r2scan": {"lattice_angstrom": [[9.567, 5.524, 0.0], [-9.567, 5.524, 0.0], [0.0, 0.0, 50.466]], "sites_fractional": [["Ga", 0.0017, 0.5004, 0.5546], ["Ga", 0.1642, 0.8319, 0.5568], ["Ga", 0.9975, 0.9967, 0.5551], ["Ga", 0.165, 0.331, 0.5543], ["Ga", 0.3337, 0.6663, 0.5548], ["Ga", 0.3363, 0.1682, 0.5532], ["Ga", 0.5048, 0.5039, 0.5533], ["Ga", 0.6708, 0.8348, 0.5571], ["Ga", 0.4978, 0.9998, 0.5585], ["Ga", 0.667, 0.3335, 0.5574], ["Ga", 0.8348, 0.6686, 0.5561], ["Ga", 0.8361, 0.1704, 0.56], ["N", 0.1681, 0.6685, 0.5431], ["N", 0.3319, 0.9976, 0.5434], ["N", 0.1663, 0.1651, 0.5426], ["N", 0.3333, 0.499, 0.5428], ["N", 0.5011, 0.8345, 0.5437], ["N", 0.5044, 0.3354, 0.5426], ["N", 0.6711, 0.6701, 0.5424], ["N", 0.8344, 0.0045, 0.5437], ["N", 0.667, 0.167, 0.5451], ["N", 0.8324, 0.4994, 0.5438], ["N", 0.0005, 0.832, 0.5429], ["N", 0.9994, 0.3325, 0.5431], ["Ga", 0.167, 0.6675, 0.5045], ["Ga", 0.3335, 0.9986, 0.5048], ["Ga", 0.1661, 0.1661, 0.5041], ["Ga", 0.3331, 0.5, 0.5041], ["Ga", 0.5009, 0.8344, 0.5051], ["Ga", 0.5016, 0.3337, 0.5041], ["Ga", 0.6682, 0.6685, 0.5042], ["Ga", 0.833, 0.0012, 0.5052], ["Ga", 0.667, 0.1664, 0.5058], ["Ga", 0.8324, 0.4998, 0.5049], ["Ga", 0.0002, 0.8331, 0.5045], ["Ga", 0.9987, 0.3321, 0.5047], ["N", 0.0, 0.5, 0.4918], ["N", 0.1667, 0.8333, 0.4918], ["N", 0.0, 0.0, 0.4918], ["N", 0.1667, 0.3333, 0.4918], ["N", 0.3333, 0.6667, 0.4918], ["N", 0.3333, 0.1667, 0.4918], ["N", 0.5, 0.5, 0.4918], ["N", 0.6667, 0.8333, 0.4918], ["N", 0.5, 0.0, 0.4918], ["N", 0.6667, 0.3333, 0.4918], ["N", 0.8333, 0.6667, 0.4918], ["N", 0.8333, 0.1667, 0.4918], ["Ga", 0.0, 0.5, 0.453], ["Ga", 0.1667, 0.8333, 0.453], ["Ga", 0.0, 0.0, 0.453], ["Ga", 0.1667, 0.3333, 0.453], ["Ga", 0.3333, 0.6667, 0.453], ["Ga", 0.3333, 0.1667, 0.453], ["Ga", 0.5, 0.5, 0.453], ["Ga", 0.6667, 0.8333, 0.453], ["Ga", 0.5, 0.0, 0.453], ["Ga", 0.6667, 0.3333, 0.453], ["Ga", 0.8333, 0.6667, 0.453], ["Ga", 0.8333, 0.1667, 0.453], ["N", 0.1667, 0.6667, 0.4404], ["N", 0.3333, 1.0, 0.4404], ["N", 0.1667, 0.1667, 0.4404], ["N", 0.3333, 0.5, 0.4404], ["N", 0.5, 0.8333, 0.4404], ["N", 0.5, 0.3333, 0.4404], ["N", 0.6667, 0.6667, 0.4404], ["N", 0.8333, 1.0, 0.4404], ["N", 0.6667, 0.1667, 0.4404], ["N", 0.8333, 0.5, 0.4404], ["N", 0.0, 0.8333, 0.4404], ["N", 1.0, 0.3333, 0.4404], ["Ga", 0.1667, 0.6667, 0.4016], ["Ga", 0.3333, 1.0, 0.4016], ["Ga", 0.1667, 0.1667, 0.4016], ["Ga", 0.3333, 0.5, 0.4016], ["Ga", 0.5, 0.8333, 0.4016], ["Ga", 0.5, 0.3333, 0.4016], ["Ga", 0.6667, 0.6667, 0.4016], ["Ga", 0.8333, 1.0, 0.4016], ["Ga", 0.6667, 0.1667, 0.4016], ["Ga", 0.8333, 0.5, 0.4016], ["Ga", 0.0, 0.8333, 0.4016], ["Ga", 1.0, 0.3333, 0.4016], ["N", 0.0, 0.5, 0.3889], ["N", 0.1667, 0.8333, 0.3889], ["N", 0.0, 0.0, 0.3889], ["N", 0.1667, 0.3333, 0.3889], ["N", 0.3333, 0.6667, 0.3889], ["N", 0.3333, 0.1667, 0.3889], ["N", 0.5, 0.5, 0.3889], ["N", 0.6667, 0.8333, 0.3889], ["N", 0.5, 0.0, 0.3889], ["N", 0.6667, 0.3333, 0.3889], ["N", 0.8333, 0.6667, 0.3889], ["N", 0.8333, 0.1667, 0.3889], ["Ga", 0.0, 0.5, 0.3501], ["Ga", 0.1667, 0.8333, 0.3501], ["Ga", 0.0, 0.0, 0.3501], ["Ga", 0.1667, 0.3333, 0.3501], ["Ga", 0.3333, 0.6667, 0.3501], ["Ga", 0.3333, 0.1667, 0.3501], ["Ga", 0.5, 0.5, 0.3501], ["Ga", 0.6667, 0.8333, 0.3501], ["Ga", 0.5, 0.0, 0.3501], ["Ga", 0.6667, 0.3333, 0.3501], ["Ga", 0.8333, 0.6667, 0.3501], ["Ga", 0.8333, 0.1667, 0.3501], ["N", 0.1667, 0.6667, 0.3374], ["N", 0.3333, 1.0, 0.3374], ["N", 0.1667, 0.1667, 0.3374], ["N", 0.3333, 0.5, 0.3374], ["N", 0.5, 0.8333, 0.3374], ["N", 0.5, 0.3333, 0.3374], ["N", 0.6667, 0.6667, 0.3374], ["N", 0.8333, 1.0, 0.3374], ["N", 0.6667, 0.1667, 0.3374], ["N", 0.8333, 0.5, 0.3374], ["N", 0.0, 0.8333, 0.3374], ["N", 1.0, 0.3333, 0.3374], ["H", 0.3333, 1.0, 0.3172], ["H", 0.1667, 0.1667, 0.3172], ["H", 0.3333, 0.5, 0.3172], ["H", 0.5, 0.8333, 0.3172], ["H", 0.6667, 0.6667, 0.3172], ["H", 0.6667, 0.1667, 0.3172], ["H", 0.8333, 0.5, 0.3172], ["H", 0.0, 0.8333, 0.3172], ["H", 1.0, 0.3333, 0.3172], ["Ga", 0.0038, 0.5018, 0.9965], ["Ga", 0.1665, 0.8328, 0.9985], ["Ga", 0.9954, 0.0007, 0.0004], ["Ga", 0.1674, 0.3305, 0.9975], ["Ga", 0.3313, 0.6642, 0.9999], ["Ga", 0.3318, 0.1678, 0.9985], ["Ga", 0.4998, 0.4981, 0.0034], ["Ga", 0.6634, 0.8317, 0.9996], ["Ga", 0.501, 0.9972, 0.9982], ["Ga", 0.665, 0.3344, 0.0015], ["Ga", 0.8338, 0.6672, 0.007], ["Ga", 0.8327, 0.1692, 0.9999], ["N", 0.165, 0.6671, 0.0119], ["N", 0.3327, 0.9986, 0.0117], ["N", 0.1643, 0.1647, 0.0126], ["N", 0.3308, 0.498, 0.0131], ["N", 0.4984, 0.8306, 0.0126], ["N", 0.4982, 0.3303, 0.0141], ["N", 0.6686, 0.6699, 0.0139], ["N", 0.828, 0.9997, 0.0127], ["N", 0.6655, 0.1665, 0.0126], ["N", 0.8372, 0.5012, 0.0128], ["N", 0.0018, 0.8349, 0.0125], ["N", 0.0012, 0.3354, 0.0116], ["Ga", 0.1662, 0.6666, 0.0507], ["Ga", 0.3338, 0.0003, 0.0505], ["Ga", 0.1674, 0.1677, 0.0509], ["Ga", 0.3313, 0.4993, 0.0514], ["Ga", 0.4994, 0.8333, 0.0511], ["Ga", 0.4989, 0.3315, 0.052], ["Ga", 0.6656, 0.6678, 0.0527], ["Ga", 0.8324, 0.0004, 0.0513], ["Ga", 0.6661, 0.1655, 0.0511], ["Ga", 0.8347, 0.4983, 0.052], ["Ga", 0.003, 0.8359, 0.052], ["Ga", 0.0009, 0.3339, 0.0504], ["N", 0.0, 0.5, 0.0641], ["N", 0.1667, 0.8333, 0.0641], ["N", 0.0, 0.0, 0.0641], ["N", 0.1667, 0.3333, 0.0641], ["N", 0.3333, 0.6667, 0.0641], ["N", 0.3333, 0.1667, 0.0641], ["N", 0.5, 0.5, 0.0641], ["N", 0.6667, 0.8333, 0.0641], ["N", 0.5, 0.0, 0.0641], ["N", 0.6667, 0.3333, 0.0641], ["N", 0.8333, 0.6667, 0.0641], ["N", 0.8333, 0.1667, 0.0641], ["Ga", 0.0, 0.5, 0.1029], ["Ga", 0.1667, 0.8333, 0.1029], ["Ga", 0.0, 0.0, 0.1029], ["Ga", 0.1667, 0.3333, 0.1029], ["Ga", 0.3333, 0.6667, 0.1029], ["Ga", 0.3333, 0.1667, 0.1029], ["Ga", 0.5, 0.5, 0.1029], ["Ga", 0.6667, 0.8333, 0.1029], ["Ga", 0.5, 0.0, 0.1029], ["Ga", 0.6667, 0.3333, 0.1029], ["Ga", 0.8333, 0.6667, 0.1029], ["Ga", 0.8333, 0.1667, 0.1029], ["N", 0.1667, 0.6667, 0.1156], ["N", 0.3333, 1.0, 0.1156], ["N", 0.1667, 0.1667, 0.1156], ["N", 0.3333, 0.5, 0.1156], ["N", 0.5, 0.8333, 0.1156], ["N", 0.5, 0.3333, 0.1156], ["N", 0.6667, 0.6667, 0.1156], ["N", 0.8333, 1.0, 0.1156], ["N", 0.6667, 0.1667, 0.1156], ["N", 0.8333, 0.5, 0.1156], ["N", 0.0, 0.8333, 0.1156], ["N", 1.0, 0.3333, 0.1156], ["Ga", 0.1667, 0.6667, 0.1544], ["Ga", 0.3333, 1.0, 0.1544], ["Ga", 0.1667, 0.1667, 0.1544], ["Ga", 0.3333, 0.5, 0.1544], ["Ga", 0.5, 0.8333, 0.1544], ["Ga", 0.5, 0.3333, 0.1544], ["Ga", 0.6667, 0.6667, 0.1544], ["Ga", 0.8333, 1.0, 0.1544], ["Ga", 0.6667, 0.1667, 0.1544], ["Ga", 0.8333, 0.5, 0.1544], ["Ga", 0.0, 0.8333, 0.1544], ["Ga", 1.0, 0.3333, 0.1544], ["N", 0.0, 0.5, 0.1671], ["N", 0.1667, 0.8333, 0.1671], ["N", 0.0, 0.0, 0.1671], ["N", 0.1667, 0.3333, 0.1671], ["N", 0.3333, 0.6667, 0.1671], ["N", 0.3333, 0.1667, 0.1671], ["N", 0.5, 0.5, 0.1671], ["N", 0.6667, 0.8333, 0.1671], ["N", 0.5, 0.0, 0.1671], ["N", 0.6667, 0.3333, 0.1671], ["N", 0.8333, 0.6667, 0.1671], ["N", 0.8333, 0.1667, 0.1671], ["Ga", 0.0, 0.5, 0.2059], ["Ga", 0.1667, 0.8333, 0.2059], ["Ga", 0.0, 0.0, 0.2059], ["Ga", 0.1667, 0.3333, 0.2059], ["Ga", 0.3333, 0.6667, 0.2059], ["Ga", 0.3333, 0.1667, 0.2059], ["Ga", 0.5, 0.5, 0.2059], ["Ga", 0.6667, 0.8333, 0.2059], ["Ga", 0.5, 0.0, 0.2059], ["Ga", 0.6667, 0.3333, 0.2059], ["Ga", 0.8333, 0.6667, 0.2059], ["Ga", 0.8333, 0.1667, 0.2059], ["N", 0.1667, 0.6667, 0.2185], ["N", 0.3333, 1.0, 0.2185], ["N", 0.1667, 0.1667, 0.2185], ["N", 0.3333, 0.5, 0.2185], ["N", 0.5, 0.8333, 0.2185], ["N", 0.5, 0.3333, 0.2185], ["N", 0.6667, 0.6667, 0.2185], ["N", 0.8333, 1.0, 0.2185], ["N", 0.6667, 0.1667, 0.2185], ["N", 0.8333, 0.5, 0.2185], ["N", 0.0, 0.8333, 0.2185], ["N", 1.0, 0.3333, 0.2185], ["H", 0.3333, 1.0, 0.2388], ["H", 0.1667, 0.1667, 0.2388], ["H", 0.3333, 0.5, 0.2388], ["H", 0.5, 0.8333, 0.2388], ["H", 0.6667, 0.6667, 0.2388], ["H", 0.6667, 0.1667, 0.2388], ["H", 0.8333, 0.5, 0.2388], ["H", 0.0, 0.8333, 0.2388], ["H", 1.0, 0.3333, 0.2388], ["O", 0.1936, 0.7579, 0.7104], ["O", 0.9245, 0.5619, 0.6961], ["O", 0.5104, 0.5085, 0.5899], ["Zn", 0.8076, 0.5576, 0.6659], ["N", 0.0811, 0.0213, 0.9156], ["O", 0.754, 0.3588, 0.8128], ["O", 0.7722, 0.1874, 0.7563], ["Zn", 0.3358, 0.4881, 0.6048], ["Zn", 0.3671, 0.857, 0.8859], ["Zn", 0.1769, 0.9586, 0.7486], ["Zn", 0.7491, 0.0199, 0.7743], ["O", 0.1567, 0.8246, 0.5941], ["O", 0.7837, 0.904, 0.6949], ["Zn", 0.1634, 0.6131, 0.7357], ["Zn", 0.5753, 0.1719, 0.8869], ["Zn", 0.6617, 0.1719, 0.948], ["O", 0.958, 0.1145, 0.7853], ["O", 0.272, 0.1759, 0.8699], ["Zn", 0.1667, 0.1548, 0.6035], ["Zn", 0.6653, 0.1533, 0.6116], ["O", 0.3168, 0.7191, 0.7613], ["Zn", 0.6742, 0.9495, 0.878], ["Zn", 0.1324, 0.6877, 0.8565], ["Zn", 0.9939, 0.9613, 0.7938], ["Zn", 0.0104, 0.7628, 0.7079], ["Zn", 0.6968, 0.8048, 0.6596], ["O", 0.8315, 0.1729, 0.9623], ["Zn", 0.3432, 0.4938, 0.9498], ["Zn", 0.3643, 0.9563, 0.7161], ["Zn", 0.5199, 0.4011, 0.7423], ["O", 0.6909, 0.6306, 0.6472], ["Zn", 0.6051, 0.6475, 0.8579], ["N", 0.8259, 0.6665, 0.9335], ["O", 0.1676, 0.3244, 0.5917], ["Zn", 0.1302, 0.2618, 0.8064], ["O", 0.368, 0.3699, 0.723], ["O", 0.4705, 0.6277, 0.8037], ["Zn", 0.0034, 0.2557, 0.6966], ["Zn", 0.7339, 0.433, 0.7795], ["Zn", 0.2233, 0.2269, 0.6541], ["O", 0.3807, 0.0544, 0.8205], ["Zn", 0.4147, 0.6001, 0.8951], ["Zn", 0.5313, 0.4475, 0.6587], ["Zn", 0.5082, 0.8159, 0.7461], ["Zn", 0.5758, 0.8217, 0.8186], ["Zn", 0.9577, 0.7268, 0.7709], ["Zn", 0.9883, 0.8574, 0.9386], ["O", 0.6515, 0.3405, 0.7439], ["Zn", 0.4634, 0.9163, 0.646], ["Zn", 0.2904, 0.552, 0.8403], ["N", 0.3629, 0.0911, 0.6914], ["Zn", 0.8111, 0.9956, 0.9474], ["N", 0.3333, 0.172, 0.961], ["Zn", 0.013, 0.3418, 0.9499], ["O", 0.0185, 0.9929, 0.8344], ["Zn", 0.6988, 0.0252, 0.6997], ["O", 0.5326, 0.0063, 0.8691], ["O", 0.1998, 0.0503, 0.6336], ["N", 0.3768, 0.0402, 0.7575], ["Zn", 0.3461, 0.0121, 0.9535], ["O", 0.6562, 0.8194, 0.9622], ["O", 0.9403, 0.5449, 0.7723], ["Zn", 0.8219, 0.8653, 0.7316], ["Zn", 0.1705, 0.9761, 0.8888], ["N", 0.3712, 0.3919, 0.6376], ["Zn", 0.7676, 0.4628, 0.8486], ["O", 0.6637, 0.3416, 0.5961], ["Zn", 0.232, 0.9615, 0.6664], ["O", 0.837, 0.6684, 0.5931], ["Zn", 0.4355, 0.7583, 0.692], ["Y", 0.9915, 0.831, 0.6244], ["Y", 0.1139, 0.6257, 0.6697], ["O", 0.0013, 0.991, 0.5916], ["N", 0.6822, 0.8393, 0.7577], ["Zn", 0.9701, 0.9875, 0.6763], ["O", 0.9592, 0.4943, 0.8542], ["O", 0.4998, 0.7587, 0.6543], ["O", 0.2617, 0.8149, 0.6474], ["Zn", 0.4419, 0.4395, 0.8017], ["O", 0.5954, 0.4966, 0.7764], ["N", 0.3926, 0.7403, 0.9112], ["O", 0.5173, 0.5068, 0.968], ["Zn", 0.5766, 0.1376, 0.7519], ["O", 0.12, 0.4099, 0.7856], ["Zn", 0.2358, 0.0958, 0.8339], ["O", 0.3275, 0.6578, 0.9632], ["O", 0.6784, 0.3547, 0.9654], ["Zn", 0.015, 0.3509, 0.6106], ["O", 0.0281, 0.8406, 0.6717], ["Zn", 0.1988, 0.3065, 0.8716], ["O", 0.8082, 0.163, 0.8474], ["Zn", 0.4904, 0.3422, 0.6075], ["N", 0.6971, 0.8491, 0.8477], ["Zn", 0.8166, 0.6533, 0.8967], ["Zn", 0.6703, 0.6695, 0.6086], ["Zn", 0.1719, 0.6638, 0.6101], ["N", 0.2217, 0.6662, 0.8231], ["O", 0.9502, 0.6062, 0.6386], ["O", 0.0524, 0.2946, 0.8949], ["N", 0.8461, 0.1837, 0.5983], ["N", 0.3017, 0.2546, 0.8066], ["O", 0.3317, 0.6557, 0.5924], ["O", 0.5866, 0.2947, 0.8579], ["O", 0.1153, 0.3512, 0.8394], ["Zn", 0.8445, 0.5165, 0.9486], ["O", 0.8172, 0.218, 0.695], ["Zn", 0.9587, 0.3248, 0.8655], ["Zn", 0.6691, 0.6975, 0.7806], ["O", 0.3439, 0.1778, 0.5899], ["Zn", 0.8442, 0.5034, 0.6072], ["Zn", 0.4474, 0.3466, 0.8588], ["Zn", 0.3221, 0.0028, 0.6078], ["Y", 0.3166, 0.8715, 0.7957], ["Zn", 0.2894, 0.5892, 0.7891], ["O", 0.15, 0.503, 0.6367], ["Zn", 0.3494, 0.1489, 0.7842], ["Zn", 0.336, 0.5431, 0.6527], ["N", 0.1705, 0.8016, 0.8877], ["Zn", 0.8735, 0.0395, 0.8392], ["N", 0.5061, 0.9936, 0.9604], ["N", 0.4865, 0.9947, 0.5969], ["O", 0.0076, 0.5063, 0.5911], ["Zn", 0.9732, 0.0996, 0.9035], ["O", 0.5639, 0.9663, 0.7998], ["Zn", 0.1584, 0.1527, 0.946], ["Zn", 0.2448, 0.4347, 0.7169], ["N", 0.0068, 0.5096, 0.9581], ["N", 0.5166, 0.9158, 0.7139], ["Zn", 0.5434, 0.1941, 0.6745], ["Y", 0.6087, 0.1407, 0.8294], ["N", 0.6745, 0.8324, 0.5945], ["N", 0.0642, 0.4058, 0.7278], ["O", 0.9679, 0.9852, 0.9647], ["N", 0.7731, 0.6299, 0.8614], ["O", 0.8719, 0.9328, 0.6413], ["Y", 0.8397, 0.3793, 0.7219], ["O", 0.1616, 0.8355, 0.9605], ["O", 0.4819, 0.5148, 0.9203], ["Y", 0.1831, 0.6873, 0.934], ["O", 0.6379, 0.3931, 0.6788], ["Y", 0.5075, 0.3444, 0.9394], ["O", 0.6232, 0.2599, 0.9182], ["Zn", 0.8338, 0.0067, 0.6087], ["Zn", 0.8658, 0.7899, 0.8383], ["Zn", 0.2794, 0.193, 0.704], ["O", 0.5977, 0.1056, 0.6491], ["Zn", 0.5084, 0.8331, 0.6017], ["O", 0.7747, 0.0108, 0.9103], ["Y", 0.995, 0.4683, 0.8107], ["N", 0.1709, 0.3263, 0.9596], ["N", 0.405, 0.5014, 0.862], ["Zn", 0.9914, 0.278, 0.759], ["N", 0.1135, 0.1786, 0.6857], ["O", 0.1326, 0.899, 0.788], ["Zn", 0.496, 0.8296, 0.9436], ["N", 0.9836, 0.8461, 0.7389], ["O", 0.8454, 0.7593, 0.7994], ["Zn", 0.6503, 0.6583, 0.9439], ["O", 0.2859, 0.5719, 0.6881]]}, "definitions": "The barrier for holes is the channel's valence edge less the insulator's, and that for electrons is the insulator's conduction edge less the channel's. By our own rule, the glass's valence edge passes over one filled level for every 20 anions, which in oxides usually puts it 0.2 to 0.7 eV under the highest, and with nitrogen can put it further. Its conduction edge passes over up to as many empty levels that are spread over fewer than ten atoms.", "run_times": ["r²SCAN and HSE06 on the channel's crystal (4 atoms): 11 s on 16 vCPUs (Intel Xeon).", "melt, quench and vibrations of the glass with PET-MAD, 6 runs (134 atoms): 2,686 to 6,058 s each on 4 vCPUs (AMD EPYC).", "r²SCAN relaxation of the glass in the DFT code, 6 runs (134 atoms): 223 to 582 s each on 16 vCPUs (Intel Xeon).", "levels of the glass in the DFT code, once with HSE06 and twice with dielectric-dependent PBE0, 6 runs (134 atoms): 601 to 1,921 s each on 16 vCPUs (AMD EPYC, Intel Xeon).", "melt and quench of the insulator on the channel with PET-MAD, 10 runs (327 atoms): 1,466 to 2,146 s each on 16 vCPUs (AMD EPYC).", "r²SCAN relaxation of the stack in the DFT code, 10 runs (417 atoms): 477 to 1,390 s each on 16 vCPUs (AMD EPYC, Intel Xeon)."]}